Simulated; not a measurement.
{"material": "amorphous HfO₂ on monolayer WSe₂", "family": "amorphous insulators on monolayer channels", "design": {"channel": "WSe2", "host": "Hf", "guest": "Hf", "share": 0.4, "nitrogen": 0}, "what": "one periodic stack of amorphous HfO₂ and monolayer WSe₂, with two interfaces", "formula": "Hf39W12H8O82Se24", "method": "A stack is periodic, with one perfect trigonal prismatic sheet of 12 formula units between the two faces of a film of the insulator. The film was melted and quenched alone by the learned potential PET-MAD, with every mass set to 25 u, and four hydrogens on each face, which extra anions balance (two H₂O in an oxide). Restraints kept it within 21 Å, the anions apart, and each hydrogen on an anion near its face. That potential, with D3's dispersion, laid the sheet on the film and set the stack's height. Then r²SCAN+rVV10 relaxed its atoms for up to about eight steps at Γ, and r²SCAN at one other k-point lined up the sheet and the film's middle by the potentials at their atoms. The insulator's edges are medians over 6 cells of the glass alone, which PET-MAD quenched and r²SCAN relaxed. They are from PBE0 with 1/ε∞ of exact exchange, in one snapshot of PET-MAD's zero-point and 300 K vibrations. The sheet is cut from the 2H crystal, as r²SCAN+rVV10 relaxes that. Its edges are the free sheet's in HSE06, each moved as spin–orbit coupling moves r²SCAN's. The code is our DFT code, but for the crystal, the spin–orbit shifts and the glass's ε∞, which are VASP's.", "check_against_measurements": {"summary": "This method failed its check, against 20 barriers for holes by photoemission on MoS₂ and WS₂ of one or more layers. A change of insulator was 1.31 eV off (root mean square), where 0.5 was allowed and predicting no change gives 1.28. The values were 1.0 eV off, and the worst, one each of TiO₂ and ZnO, 2.5 eV. Three changes of channel on silica were 0.95 eV off, against 0.57. Six conduction edges by internal photoemission were from 0.4 eV too low to 1.4 eV too high. These figures are from before hydrogen was tethered to the anions in the melt. The channel's gap, which the barrier for electrons subtracts, is unchecked, as are the density, the permittivity and the bonds.", "properties": {}}, "caveats": ["The barriers rest on the dipoles of the film's faces, which the potential and the assumed amount of hydrogen set, and the standard errors leave that out. The potential feels no long-range field, and nothing keeps a film unpolarised. So a stack's barriers are for the film's middle, between faces whose own can differ by 2 eV. An insulator that is grown on a sheet may meet it quite differently, and its screening of the sheet's gap isn't included.", "A stack has a gap if r²SCAN gives it over 0.3 eV at its one k-point. The others are averaged in, and the mean is unsound if they are the majority.", "By our own rule, a cell is partly crystallised if its cations' strongest Bragg peak is over half a perfect crystal's. Glassy ones have 0.15 to 0.4 of it, and some lie between.", "The hybrid's gaps of these glasses can miss those of real films by about 2 eV either way. Silica's is 9.9 eV against a measured 8.9 (Afanas'ev and Stesmans, 2000).", "The quick quench leaves defects in some films, such as molecules of water, or silicon with under four anions."], "this_stack": {"electron_barrier_ev": 1.581, "hole_barrier_ev": 2.888, "r2scan_gap_at_one_k_point_ev": 2.285}, "mean_of_all_stacks": {"electron_barrier_ev": 1.555, "hole_barrier_ev": 2.914, "percent_with_a_gap": 100.0}, "partly_crystallised": false, "strongest_bragg_peak_of_the_cations": 0.447, "closest_pair_across_without_hydrogen": {"atoms": "Se–O", "angstrom": 3.01}, "hydrogens_on_no_anion": 0, "quench_ps": 13.8, "structure_from_learned_potential": {"lattice_angstrom": [[11.424, 0.0, 0.0], [-5.712, 9.894, 0.0], [0.0, 0.0, 23.945]], "sites_fractional": [["W", 0.1544, 0.6412, 0.0621], ["Se", 0.8226, 0.3084, 0.9915], ["Se", 0.822, 0.309, 0.1303], ["W", 0.3223, 0.975, 0.061], ["Se", 0.9894, 0.6423, 0.9918], ["Se", 0.9873, 0.6418, 0.1309], ["W", 0.1561, 0.1418, 0.0602], ["Se", 0.823, 0.8099, 0.9915], ["Se", 0.8221, 0.8085, 0.1302], ["W", 0.3224, 0.4775, 0.0599], ["Se", 0.9894, 0.1419, 0.9923], ["Se", 0.9903, 0.1426, 0.1303], ["W", 0.4882, 0.8078, 0.0622], ["Se", 0.1542, 0.4757, 0.9914], ["Se", 0.1561, 0.475, 0.1307], ["W", 0.4897, 0.309, 0.0593], ["Se", 0.1562, 0.9745, 0.9909], ["Se", 0.1564, 0.9766, 0.1303], ["W", 0.6558, 0.6424, 0.0606], ["Se", 0.3221, 0.3097, 0.9903], ["Se", 0.3234, 0.3106, 0.1276], ["W", 0.8224, 0.9754, 0.0614], ["Se", 0.4898, 0.644, 0.9911], ["Se", 0.4892, 0.6409, 0.1306], ["W", 0.6557, 0.142, 0.0609], ["Se", 0.3212, 0.8058, 0.9936], ["Se", 0.3217, 0.8092, 0.1314], ["W", 0.8222, 0.4758, 0.0608], ["Se", 0.4891, 0.1405, 0.9908], ["Se", 0.4896, 0.1435, 0.1294], ["W", 0.9893, 0.8089, 0.061], ["Se", 0.6569, 0.4768, 0.9906], ["Se", 0.654, 0.4742, 0.1293], ["W", 0.9893, 0.3092, 0.0612], ["Se", 0.6541, 0.9734, 0.9927], ["Se", 0.656, 0.9762, 0.1309], ["Hf", 0.7089, 0.4053, 0.7026], ["O", 0.756, 0.9751, 0.4675], ["O", 0.3449, 0.8743, 0.8738], ["Hf", 0.2112, 0.4364, 0.8194], ["Hf", 0.4154, 0.7729, 0.818], ["O", 0.6866, 0.3614, 0.3396], ["Hf", 0.2141, 0.5678, 0.6951], ["Hf", 0.9419, 0.3906, 0.5834], ["O", 0.3948, 0.2354, 0.2405], ["O", 0.7702, 0.7376, 0.4924], ["Hf", 0.6009, 0.1124, 0.6128], ["O", 0.1278, 0.4213, 0.5355], ["Hf", 0.0913, 0.7385, 0.6007], ["O", 0.7851, 0.8641, 0.3549], ["O", 0.2966, 0.0803, 0.4751], ["O", 0.6344, 0.4431, 0.5025], ["Hf", 0.1177, 0.4239, 0.4462], ["O", 0.5237, 0.387, 0.7348], ["O", 0.3522, 0.5947, 0.7572], ["O", 0.5268, 0.6021, 0.543], ["O", 0.4247, 0.0581, 0.2943], ["O", 0.4941, 0.4313, 0.3204], ["O", 0.8165, 0.0677, 0.8848], ["O", 0.5655, 0.2488, 0.6518], ["O", 0.16, 0.1857, 0.5156], ["O", 0.7393, 0.29, 0.7564], ["O", 0.2253, 0.344, 0.2573], ["O", 0.1727, 0.867, 0.5365], ["O", 0.5254, 0.8728, 0.7407], ["O", 0.4928, 0.8523, 0.3541], ["O", 0.4666, 0.1383, 0.3982], ["O", 0.2742, 0.7975, 0.7725], ["O", 0.2982, 0.2038, 0.6841], ["O", 0.9625, 0.5579, 0.553], ["O", 0.4194, 0.3375, 0.4428], ["Hf", 0.6508, 0.816, 0.527], ["Hf", 0.3847, 0.9471, 0.3622], ["O", 0.8795, 0.9039, 0.8189], ["O", 0.1261, 0.1512, 0.7687], ["O", 0.6977, 0.814, 0.6123], ["O", 0.3355, 0.5267, 0.47], ["O", 0.0261, 0.767, 0.8307], ["O", 0.1614, 0.3056, 0.4], ["O", 0.1808, 0.6257, 0.4475], ["Hf", 0.833, 0.5928, 0.5064], ["O", 0.227, 0.6866, 0.5702], ["O", 0.203, 0.9384, 0.6386], ["Hf", 0.8802, 0.7506, 0.7823], ["Hf", 0.2369, 0.065, 0.5564], ["O", 0.2033, 0.7899, 0.3597], ["O", 0.8464, 0.1351, 0.7711], ["Hf", 0.1948, 0.1556, 0.4319], ["O", 0.4549, 0.7693, 0.5349], ["O", 0.3597, 0.3885, 0.8079], ["O", 0.3964, 0.8822, 0.4453], ["O", 0.2802, 0.6054, 0.8597], ["O", 0.7265, 0.6154, 0.2521], ["Hf", 0.3316, 0.2084, 0.7718], ["Hf", 0.8733, 0.8042, 0.4125], ["O", 0.7527, 0.1282, 0.3678], ["Hf", 0.35, 0.8655, 0.5243], ["O", 0.6659, 0.2091, 0.4616], ["Hf", 0.3289, 0.5689, 0.5591], ["Hf", 0.5335, 0.5343, 0.4651], ["Hf", 0.6318, 0.0836, 0.7607], ["O", 0.1906, 0.9706, 0.7458], ["O", 0.3835, 0.6475, 0.6448], ["O", 0.6559, 0.9953, 0.5626], ["Hf", 0.5544, 0.8142, 0.6653], ["O", 0.5629, 0.7425, 0.4408], ["Hf", 0.0904, 0.0433, 0.6904], ["O", 0.1599, 0.7035, 0.6771], ["O", 0.8507, 0.4874, 0.4419], ["O", 0.4527, 0.0596, 0.5481], ["Hf", 0.7066, 0.5478, 0.3286], ["O", 0.6165, 0.6923, 0.7087], ["Hf", 0.5015, 0.2317, 0.4817], ["Hf", 0.5344, 0.5595, 0.7733], ["O", 0.0932, 0.4167, 0.6417], ["Hf", 0.9577, 0.1013, 0.8244], ["Hf", 0.45, 0.3459, 0.6343], ["O", 0.4115, 0.2475, 0.5628], ["O", 0.3103, 0.3996, 0.6049], ["O", 0.9031, 0.72, 0.5919], ["O", 0.3, 0.1011, 0.8409], ["O", 0.9854, 0.7352, 0.457], ["O", 0.9222, 0.2022, 0.5677], ["O", 0.9243, 0.2867, 0.4606], ["O", 0.5553, 0.7113, 0.8325], ["Hf", 0.2144, 0.9057, 0.8239], ["Hf", 0.7734, 0.1421, 0.5065], ["O", 0.3209, 0.5593, 0.3569], ["Hf", 0.1098, 0.2493, 0.589], ["O", 0.2811, 0.1954, 0.3507], ["O", 0.028, 0.9885, 0.4187], ["O", 0.8625, 0.3857, 0.6606], ["Hf", 0.2993, 0.3846, 0.3335], ["Hf", 0.8048, 0.314, 0.396], ["O", 0.0909, 0.065, 0.6049], ["O", 0.7096, 0.0973, 0.6792], ["O", 0.9196, 0.862, 0.7035], ["Hf", 0.9215, 0.2666, 0.7064], ["O", 0.0044, 0.45, 0.3758], ["O", 0.0144, 0.1744, 0.6729], ["Hf", 0.4697, 0.2335, 0.3279], ["O", 0.6413, 0.5044, 0.6369], ["O", 0.5883, 0.9823, 0.8366], ["O", 0.0836, 0.2787, 0.8619], ["O", 0.9042, 0.6844, 0.3526], ["O", 0.0834, 0.419, 0.7527], ["Hf", 0.6834, 0.9375, 0.3864], ["O", 0.8308, 0.6069, 0.7139], ["O", 0.4537, 0.079, 0.7477], ["O", 0.7424, 0.2674, 0.5641], ["Hf", 0.0365, 0.6417, 0.3971], ["Hf", 0.3131, 0.9136, 0.701], ["O", 0.4502, 0.9222, 0.6425], ["Hf", 0.3772, 0.6963, 0.4158], ["Hf", 0.7746, 0.7038, 0.652], ["O", 0.672, 0.603, 0.4022], ["O", 0.7045, 0.6055, 0.8094], ["H", 0.3466, 0.1411, 0.23], ["H", 0.7975, 0.6969, 0.236], ["H", 0.3343, 0.2723, 0.2351], ["H", 0.2041, 0.3967, 0.2323], ["H", 0.8348, 0.1483, 0.9048], ["H", 0.4206, 0.9547, 0.8891], ["H", 0.6723, 0.0079, 0.86], ["H", 0.6496, 0.7678, 0.8423]]}, "structure_after_r2scan": {"lattice_angstrom": [[11.424, 0.0, 0.0], [-5.712, 9.894, 0.0], [0.0, 0.0, 23.945]], "sites_fractional": [["W", 0.1402, 0.5882, 0.0574], ["Se", 0.808, 0.2564, 0.9879], ["Se", 0.8086, 0.2558, 0.1259], ["W", 0.3083, 0.9215, 0.0564], ["Se", 0.9752, 0.5886, 0.9864], ["Se", 0.9734, 0.5896, 0.1267], ["W", 0.1411, 0.0879, 0.0552], ["Se", 0.808, 0.7555, 0.9861], ["Se", 0.8084, 0.7562, 0.1248], ["W", 0.3081, 0.4233, 0.0557], ["Se", 0.9757, 0.0887, 0.986], ["Se", 0.9755, 0.0881, 0.1258], ["W", 0.4748, 0.7546, 0.0573], ["Se", 0.1408, 0.4232, 0.9867], ["Se", 0.1414, 0.4213, 0.1262], ["W", 0.4756, 0.2566, 0.0556], ["Se", 0.1425, 0.9212, 0.9856], ["Se", 0.1417, 0.9224, 0.1256], ["W", 0.6408, 0.5881, 0.056], ["Se", 0.3083, 0.2565, 0.9856], ["Se", 0.3068, 0.2552, 0.1239], ["W", 0.8082, 0.923, 0.0557], ["Se", 0.4748, 0.5896, 0.9862], ["Se", 0.4748, 0.5875, 0.1265], ["W", 0.6412, 0.0877, 0.0567], ["Se", 0.3072, 0.7524, 0.9881], ["Se", 0.308, 0.7555, 0.127], ["W", 0.8077, 0.4236, 0.0566], ["Se", 0.4757, 0.0889, 0.9869], ["Se", 0.4747, 0.0896, 0.1258], ["W", 0.9754, 0.7555, 0.0558], ["Se", 0.6419, 0.423, 0.9858], ["Se", 0.6404, 0.4221, 0.1263], ["W", 0.9758, 0.2549, 0.0563], ["Se", 0.6392, 0.9203, 0.9867], ["Se", 0.6423, 0.9221, 0.1266], ["Hf", 0.7132, 0.4231, 0.7024], ["O", 0.7622, 0.9833, 0.4691], ["O", 0.3459, 0.8901, 0.877], ["Hf", 0.2121, 0.4498, 0.8181], ["Hf", 0.4114, 0.7885, 0.8192], ["O", 0.6964, 0.3778, 0.342], ["Hf", 0.2284, 0.5803, 0.6897], ["Hf", 0.9437, 0.4002, 0.5809], ["O", 0.4125, 0.2546, 0.2419], ["O", 0.777, 0.7513, 0.4963], ["Hf", 0.603, 0.136, 0.6137], ["O", 0.1277, 0.4289, 0.5367], ["Hf", 0.103, 0.7548, 0.6031], ["O", 0.787, 0.8689, 0.3561], ["O", 0.2987, 0.0961, 0.4752], ["O", 0.6401, 0.4548, 0.5043], ["Hf", 0.1237, 0.4363, 0.4462], ["O", 0.5278, 0.4065, 0.7335], ["O", 0.3545, 0.6079, 0.7555], ["O", 0.5311, 0.6104, 0.5453], ["O", 0.4319, 0.0709, 0.3016], ["O", 0.5043, 0.4517, 0.3247], ["O", 0.8125, 0.0886, 0.8818], ["O", 0.5672, 0.2687, 0.6511], ["O", 0.1593, 0.1981, 0.5152], ["O", 0.7437, 0.3009, 0.7531], ["O", 0.247, 0.3731, 0.26], ["O", 0.2001, 0.887, 0.5425], ["O", 0.5002, 0.8839, 0.7375], ["O", 0.4952, 0.8676, 0.3633], ["O", 0.4755, 0.1625, 0.402], ["O", 0.2691, 0.8166, 0.7777], ["O", 0.3029, 0.22, 0.6853], ["O", 0.9695, 0.5739, 0.5572], ["O", 0.4213, 0.3516, 0.4444], ["Hf", 0.6527, 0.8218, 0.5268], ["Hf", 0.3907, 0.9656, 0.3716], ["O", 0.8681, 0.9162, 0.819], ["O", 0.1264, 0.1629, 0.7697], ["O", 0.7057, 0.8343, 0.6108], ["O", 0.3368, 0.53, 0.4735], ["O", 0.0238, 0.7904, 0.8336], ["O", 0.1608, 0.3156, 0.3991], ["O", 0.1827, 0.6355, 0.4532], ["Hf", 0.8395, 0.6075, 0.5101], ["O", 0.2381, 0.6971, 0.5743], ["O", 0.1983, 0.9475, 0.6449], ["Hf", 0.8787, 0.7673, 0.7837], ["Hf", 0.2445, 0.0835, 0.5557], ["O", 0.2096, 0.8108, 0.3681], ["O", 0.8481, 0.1468, 0.7671], ["Hf", 0.1981, 0.1699, 0.4315], ["O", 0.4494, 0.7629, 0.5224], ["O", 0.3626, 0.4055, 0.8072], ["O", 0.4035, 0.9064, 0.4555], ["O", 0.279, 0.618, 0.8585], ["O", 0.7427, 0.6254, 0.2538], ["Hf", 0.3355, 0.2244, 0.7728], ["Hf", 0.8795, 0.8152, 0.4149], ["O", 0.7625, 0.1408, 0.3735], ["Hf", 0.3834, 0.8912, 0.5389], ["O", 0.6706, 0.2234, 0.4629], ["Hf", 0.3294, 0.5762, 0.5589], ["Hf", 0.5387, 0.5444, 0.4664], ["Hf", 0.6339, 0.0957, 0.7593], ["O", 0.2004, 0.9919, 0.749], ["O", 0.4023, 0.6734, 0.6427], ["O", 0.6255, 0.995, 0.5564], ["Hf", 0.5685, 0.8451, 0.6654], ["O", 0.5738, 0.7494, 0.4405], ["Hf", 0.0976, 0.0564, 0.6906], ["O", 0.1737, 0.7164, 0.6794], ["O", 0.861, 0.5007, 0.4471], ["O", 0.4601, 0.0965, 0.5504], ["Hf", 0.716, 0.5633, 0.3306], ["O", 0.6269, 0.7219, 0.7101], ["Hf", 0.5073, 0.2477, 0.4838], ["Hf", 0.5359, 0.5787, 0.7725], ["O", 0.0869, 0.428, 0.6411], ["Hf", 0.9557, 0.115, 0.8229], ["Hf", 0.4519, 0.3668, 0.6363], ["O", 0.4068, 0.2724, 0.5643], ["O", 0.3042, 0.4154, 0.6117], ["O", 0.914, 0.7391, 0.5943], ["O", 0.3106, 0.1225, 0.8424], ["O", 0.9918, 0.7503, 0.4621], ["O", 0.9161, 0.2037, 0.5685], ["O", 0.9285, 0.3016, 0.4642], ["O", 0.5554, 0.7298, 0.8306], ["Hf", 0.2142, 0.9248, 0.8282], ["Hf", 0.7738, 0.1502, 0.5054], ["O", 0.3227, 0.5747, 0.3676], ["Hf", 0.1065, 0.2566, 0.5892], ["O", 0.2907, 0.2157, 0.3519], ["O", 0.0327, 0.001, 0.4186], ["O", 0.8554, 0.3887, 0.6583], ["Hf", 0.3102, 0.4079, 0.337], ["Hf", 0.8113, 0.3295, 0.3983], ["O", 0.0958, 0.077, 0.605], ["O", 0.6906, 0.0797, 0.6766], ["O", 0.9241, 0.8787, 0.7051], ["Hf", 0.933, 0.2893, 0.7066], ["O", 0.0101, 0.4648, 0.3781], ["O", 0.0195, 0.1889, 0.673], ["Hf", 0.4771, 0.25, 0.33], ["O", 0.6475, 0.5249, 0.6378], ["O", 0.5883, 0.9927, 0.8341], ["O", 0.0802, 0.2937, 0.8595], ["O", 0.9139, 0.6979, 0.3567], ["O", 0.09, 0.435, 0.7501], ["Hf", 0.69, 0.9468, 0.3882], ["O", 0.8363, 0.6232, 0.7145], ["O", 0.4617, 0.1007, 0.7456], ["O", 0.7444, 0.2765, 0.5631], ["Hf", 0.0449, 0.6567, 0.4026], ["Hf", 0.3181, 0.9271, 0.7048], ["O", 0.4408, 0.9358, 0.6346], ["Hf", 0.3845, 0.7167, 0.4275], ["Hf", 0.7822, 0.7238, 0.6526], ["O", 0.6853, 0.6122, 0.4067], ["O", 0.7035, 0.6193, 0.809], ["H", 0.3677, 0.1629, 0.228], ["H", 0.7814, 0.705, 0.231], ["H", 0.3517, 0.2906, 0.2354], ["H", 0.2009, 0.3991, 0.2336], ["H", 0.8337, 0.17, 0.902], ["H", 0.4194, 0.9701, 0.8938], ["H", 0.6733, 0.025, 0.8589], ["H", 0.6493, 0.7902, 0.8405]]}, "definitions": "The barrier for holes is the channel's valence edge less the insulator's, and that for electrons is the insulator's conduction edge less the channel's. By our own rule, the glass's valence edge passes over one filled level for every 20 anions, which in oxides usually puts it 0.2 to 0.7 eV under the highest, and with nitrogen can put it further. Its conduction edge passes over up to as many empty levels that are spread over fewer than ten atoms.", "run_times": ["r²SCAN and HSE06 on the channel in our DFT code, 2 runs (3 to 12 atoms): 24 to 45 s each on 16 vCPUs (AMD EPYC, Intel Xeon).", "melt, quench and vibrations of the glass with PET-MAD, 6 runs (99 atoms): 858 to 1,550 s each on 4 vCPUs (AMD EPYC, Intel Xeon).", "r²SCAN relaxation of the glass in our DFT code, 6 runs (99 atoms): 121 to 575 s each on 16 vCPUs (AMD EPYC, Intel Xeon).", "levels of the glass in our DFT code, once with HSE06 and twice with dielectric-dependent PBE0, 6 runs (99 atoms): 457 to 883 s each on 16 vCPUs (AMD EPYC, Intel Xeon).", "melt and quench of the film with PET-MAD, 16 runs (129 atoms): 1,407 to 2,046 s each on 4 vCPUs (AMD EPYC, Intel Xeon).", "relaxation of the sheet on the film with PET-MAD and D3, 16 runs (165 atoms): 352 to 694 s each on 4 vCPUs (AMD EPYC, Intel Xeon).", "r²SCAN+rVV10 relaxation of the stack in our DFT code, 16 runs (165 atoms): 98 to 439 s each on 16 vCPUs (AMD EPYC, Intel Xeon)."]}